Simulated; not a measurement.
{"formula": "Sr4Ta2O9", "space_group": "Pbcn", "property": "refractive index and optical absorption", "method": {"name": "r²SCAN by independent particles, moved to HSE06's gap, without excitons, local fields, phonons or spin–orbit coupling", "program": "dft", "known_error": "In our tests on 54 crystals with direct gaps over 1.2 eV, it missed the refractive index measured below the gap by 3% on average, while Abbe numbers were about a quarter too high, and absorption near the edge was often only half the measured."}, "notes": ["The onsets share the error of HSE06's gap. In our tests on 35 oxides of early transition metals to which it gave over 4 eV, HSE06's gap was always wider than the measured one, mostly an edge of absorption, by 1.0 eV on average.", "The remaining notes are on the crystal's structure and ground state.", "In a wide-gap oxide of Ti, V, Nb, Ta, Mo or W, the gap in r²SCAN is typically 0 to 15% below the measured edge of absorption, by our tests."], "structure": {"cell": {"a": 10.308, "b": 5.927, "c": 15.045}, "sites": [["Sr", "8d", 0.1641, 0.0103, 0.014], ["Sr", "8d", 0.1654, -0.0001, 0.2869], ["Ta", "8d", -0.0003, 0.5016, 0.6484], ["O", "4c", 0, 0.7429, 0.25], ["O", "8d", 0.0159, 0.202, 0.4034], ["O", "8d", 0.1235, 0.3764, 0.2449], ["O", "8d", 0.1378, 0.3613, 0.5875], ["O", "8d", 0.1532, 0.347, 0.8993]], "relaxed_in": "r²SCAN", "starting_structure": "a calculated one from the Materials Project"}, "values": {"refractive_index_at_long_wavelengths": 1.88, "electronic_permittivity": 3.53, "refractive_index_at_589_nm": 1.91, "refractive_index_at_589_nm_by_polarisation": {"along a": 1.93, "along b": 1.94, "along c": 1.86}, "birefringence_at_long_wavelengths": 0.074, "birefringence_at_589_nm": 0.079, "abbe_number": 42, "onset_of_direct_absorption_at_1_per_μm_eV": 6.15, "onset_above_band_gap_eV": 0.41, "onset_of_direct_absorption_at_10_per_μm_eV": 6.41, "direct_absorption_at_589_nm_per_μm": 0, "efficiency_of_an_ideal_solar_cell_0.5_μm_thick_by_direct_absorption_percent": 0.0}, "ground_state": {"method": "r²SCAN", "program": "dft", "energy_above_hull_meV_per_atom": 83, "magnetic_order": "none"}, "notes_on_the_results": {"notes": ["Every transition is moved up by 1.07 eV, which makes the least direct gap 5.74 eV, as in HSE06. That is also its band gap.", "The transition across r²SCAN's least direct gap, at Γ, is forbidden or nearly so: its Kane energy 2|p|²/m is under 0.01 eV. The first transition at that point whose mean Kane energy is 1 eV or more lies 0.82 eV higher.", "Direct absorption that is under 1 per μm, but can still matter in a thick piece, begins at the least direct gap of 5.74 eV.", "Some polarisation reaches 1 per μm at 6.13 eV, and at 6.22 eV all of them do, a spread of 0.09 eV. By axis, it is first reached at 6.13 eV along a, 6.16 eV along b and 6.22 eV along c.", "Up to 13 eV, the mean ε₂, smoothed by 0.1 eV, has peaks of 6.3 at 7.1 eV, 4.3 at 8.1 eV and 4.3 at 9.5 eV.", "The remaining notes are on the crystal's structure and ground state.", "The crystal lies 83 meV per atom above another structure of this formula, one from Alexandria in space group P2_1/c."]}, "run_times": {"this_property": ["HSE06 single point with band energies (60 atoms, 6 k-points, bands at 7 k-points): 69 s on 32 vCPUs (Intel Xeon).", "r²SCAN single point with independent-particle optics (60 atoms, 24 k-points, 12-point k-mesh for the optics, 550 bands, k·p interpolation between the k-points): 3.0 min on 16 vCPUs (Intel Xeon).", "r²SCAN single point with independent-particle optics (60 atoms, 24 k-points, 1 k-point for the optics, 237 empty bands): 68 s on 16 vCPUs (Intel Xeon).", "Together these used 1.7 vCPU-hours."]}}